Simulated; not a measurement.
{"formula": "Y3ScO6", "space_group": "Cmc2_1", "property": "large polarons", "method": {"name": "r²SCAN, by Fröhlich's model and Feynman's solution of it, from the band masses, the Born charges and the vibrations at Γ", "program": "dft", "known_error": "In our tests on six simple semiconductors and halides, the electrons' coupling lay within 20% of the value that follows from measurements in five (listed by Devreese, arXiv:cond-mat/0004497) and was half of it in CuCl (whose measured phonon we took from memory), and holes, edges of d or f bands and compounds of Pb, Bi or Po weren't tested."}, "notes": ["Masses are in electron masses, at the polar phonons' energy from each band edge, and α is the Fröhlich coupling. The model leaves out short-range forces, which can trap a carrier whatever its α.", "Here k is in the reciprocal vectors of the cell that is given.", "The remaining notes are on the crystal's structure and ground state.", "The gap in r²SCAN is typically 20 to 30% too narrow, by our tests."], "caution": "Some of these results are doubtful; see the notes after them.", "values": {"electron_frohlich_coupling": 5.61, "electron_polaron_binding_meV": null, "electron_polaron_mass_m_e": null, "hole_frohlich_coupling": 5.38, "hole_polaron_binding_meV": 409, "hole_polaron_mass_m_e": null, "mean_longitudinal_polar_phonon_meV": 70}, "structure": {"cell": {"a": 8.909, "b": 10.938, "c": 5.533}, "sites": [["Y", "4a", 0, 0.1028, 0], ["Y", "8b", 0.1998, 0.3874, 0.053], ["Sc", "4a", 0, 0.3388, 0.57], ["O", "4a", 0, 0.2775, 0.2254], ["O", "4a", 0, 0.4825, 0.8346], ["O", "8b", 0.1557, 0.2477, 0.7494], ["O", "8b", 0.1608, 0.0147, 0.2743]], "relaxed_in": "r²SCAN", "starting_structure": "a calculated one from the Alexandria database"}, "ground_state": {"method": "r²SCAN", "program": "dft", "energy_above_hull_meV_per_atom": 66, "magnetic_order": "none"}, "notes_on_the_results": {"notes": ["ε∞ is 4.04 and ε₀ is 15.9, and 1/ε∞ − 1/ε₀, as a mean over directions, is 0.185. The longitudinal polar modes that screen most lie between 50 and 85 meV.", "Electrons, at the zone-boundary point k = (0, 1, 0): the conductivity mass is 4.3, and α uses ⟨√m⟩² = 4.6. Summed over the polar modes, α is 5.61, and with a mean phonon of 70 meV the length √(ħ/2mω) is 3.4 Å. The polaron is bound by 436 meV, and its mass is 26. By direction and band, the masses run from about 3.0 to 9.9 or more, so one mass stands for them only roughly. The polaron's binding and mass count as no value, since so strongly coupled a carrier may well trap itself and hop, which a large polaron's model doesn't describe.", "Holes, at a point near k = (0.81, 0, 0): the conductivity mass is 2.6, and α uses ⟨√m⟩² = 4.3. Summed over the polar modes, α is 5.38, and with a mean phonon of 70 meV the length √(ħ/2mω) is 3.6 Å. The polaron is bound by 409 meV, and its mass is 32. With the band's anisotropy, the coupling adds to the polaron's mass, to first order, as α = 9.00 would in a round band. By direction and band, the masses run from about 0.85 to 24 or more, so one mass stands for them only roughly. The polaron's mass counts as no value, since at so strong a coupling it rises steeply with any error in α, and the carrier may trap itself. Many carriers would lie further from the edge than the band was followed, so the conductivity mass and the polaron's mass are rough.", "Each band within 0.12 eV of an edge is calculated out to 0.4 Å⁻¹ from it, and interpolated smoothly between the calculated directions. The conductivity mass is from the carriers' mean squared speed in those bands, by Boltzmann's weights. Their kT is set to two fifths of the phonons' energy, so that a parabolic band's current would be carried at that energy.", "For the coupling and the range of masses, a band is taken as a parabola in each direction, which understates α and the polaron's mass where it flattens further out. Where it doesn't reach the phonons' energy, the parabola is fitted where it comes nearest to that, and is rough. In the coupling, a split-off band counts by its Boltzmann factor at 300 K, or is left out if it's over 0.04 eV away and flat in some direction. A polaron's mass is the conductivity mass times the factor that Feynman's whole solution gives for the ellipsoid that best fits its band.", "The remaining notes are on the crystal's structure and ground state.", "The crystal lies 66 meV per atom above another structure of this formula, one built by analogy with a form of Ho₃ScO₆, in space group R-3."]}, "run_times": {"this_property": ["r²SCAN DFPT Γ-point phonons, permittivity and Born charges with their ground state (20 atoms, 36 k-points, further k-points of its own for the field's response): 52 s on 16 vCPUs (AMD EPYC).", "r²SCAN single point with band energies, 2 runs (20 atoms, 36 k-points): 18 s (bands at 56 k-points) and 44 s (bands at 98 k-points) on 16 vCPUs (AMD EPYC).", "Together these used 30 vCPU-minutes."]}}